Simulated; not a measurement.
{"material": "amorphous P₂Ti₂O₉ on GaN", "family": "amorphous insulators on GaN and silicon carbide", "design": {"channel": "GaN", "host": "Ti", "guest": "P", "share": 0.5, "nitrogen": 0}, "what": "one periodic stack of amorphous P₂Ti₂O₉ and GaN(0001), with two interfaces", "formula": "Ga120Ti18H18N120O90P18", "method": "Quenched from the melt with the learned potential PET-MAD, and partly relaxed in r²SCAN with the channel's inner planes held. The barriers use this stack's line-up, HSE06 edges for the channel, and dielectric-dependent PBE0 edges for the vibrating glass. The channel is two mirrored halves, whose backs are capped with hydrogen and face each other across a gap.", "check_against_measurements": {"summary": "Barriers for holes were compared with 18 photoemission values from three groups, mostly of simple oxides on GaN. A change of insulator within one group's values was 0.63 eV off, against 1.03 eV for predicting no change, but among the metal oxides alone it was hardly better than predicting no change. Barriers for electrons failed the same check (1.6 eV off, no better than no change), and oxynitrides, the interface's own dipole and the other properties are unchecked.", "properties": {"barrier for holes": {"bar": "missed, with an error in a change of 0.63 eV, where 0.5 was allowed and predicting no change gives 1.03", "least_change_taken_as_resolved": "0.65 eV"}}, "failed": {"barrier for electrons": "an error in a change of 1.63 eV, against a bar of 0.50 and 1.60 for predicting no change"}}, "known_limit": "Against 12 measured cases on GaN and SiC, ten of this method's conduction edges were within about 0.8 eV, as often high as low. MgO's was about 3 eV too low, and that of an oxide of Al and Ti 1.5 eV too high. So a change in the barrier for electrons between insulators was no better than predicting none.", "caveats": ["By our own rule, a cell is partly crystallised if its cations' strongest Bragg peak is over half a perfect crystal's. Glassy ones have 0.15 to 0.4 of it, and some lie between.", "The hybrid's gaps of these glasses can miss those of real films by about 2 eV either way. Silica's is 9.9 eV against a measured 8.9 (Afanas'ev and Stesmans, 2000), and MgO's barriers on GaN are 2.3 eV for holes and 0.1 for electrons, against a measured 1.2 and 2.8 (Supardan and colleagues, 2019)."], "against_photoemission": "This very pair wasn't compared. In the check's TiO₂ on GaN, the insulator's conduction edge over the channel's valence edge is 0.53 eV above one group's measured value, and the barrier for holes is 0.34 eV above one group's measured value. This design may miss by another amount.", "quench_ps": 13.8, "partly_crystallised": false, "strongest_bragg_peak_of_the_cations": 0.194, "barriers_ev": {"electrons": 1.292, "holes": 1.59}, "r2scan_gap_at_one_k_point_ev": 1.888, "largest_force_left_ev_angstrom": 0.097, "structure_from_learned_potential": {"lattice_angstrom": [[9.567, 5.524, 0.0], [-9.567, 5.524, 0.0], [0.0, 0.0, 48.579]], "sites_fractional": [["Ga", 0.0056, 0.5018, 0.577], ["Ga", 0.1693, 0.838, 0.5782], ["Ga", 0.9959, 0.0001, 0.5767], ["Ga", 0.1603, 0.3287, 0.5772], ["Ga", 0.3308, 0.6685, 0.5765], ["Ga", 0.3336, 0.1714, 0.5804], ["Ga", 0.4949, 0.5006, 0.5781], ["Ga", 0.6654, 0.8326, 0.5763], ["Ga", 0.5073, 0.0012, 0.5783], ["Ga", 0.6688, 0.3385, 0.5782], ["Ga", 0.8352, 0.6642, 0.5786], ["Ga", 0.8337, 0.1721, 0.5758], ["N", 0.1661, 0.673, 0.5636], ["N", 0.3392, 0.0055, 0.5666], ["N", 0.1662, 0.164, 0.5641], ["N", 0.3276, 0.4997, 0.5641], ["N", 0.4982, 0.8326, 0.5636], ["N", 0.5007, 0.3359, 0.5651], ["N", 0.6674, 0.6646, 0.5655], ["N", 0.8286, 0.0004, 0.5632], ["N", 0.6658, 0.1718, 0.5644], ["N", 0.8374, 0.5005, 0.5645], ["N", 0.9992, 0.8329, 0.5654], ["N", 0.0022, 0.3369, 0.5627], ["Ga", 0.1664, 0.6676, 0.524], ["Ga", 0.3346, 0.0014, 0.5253], ["Ga", 0.1672, 0.1665, 0.5243], ["Ga", 0.3322, 0.4997, 0.5242], ["Ga", 0.4995, 0.8334, 0.5239], ["Ga", 0.4998, 0.3332, 0.5249], ["Ga", 0.6668, 0.6659, 0.5247], ["Ga", 0.8328, 0.0001, 0.5237], ["Ga", 0.6664, 0.1676, 0.5243], ["Ga", 0.834, 0.4998, 0.5244], ["Ga", 0.9999, 0.833, 0.5247], ["Ga", 0.0009, 0.3341, 0.5235], ["N", 0.0, 0.5, 0.5109], ["N", 0.1667, 0.8333, 0.5109], ["N", 0.0, 0.0, 0.5109], ["N", 0.1667, 0.3333, 0.5109], ["N", 0.3333, 0.6667, 0.5109], ["N", 0.3333, 0.1667, 0.5109], ["N", 0.5, 0.5, 0.5109], ["N", 0.6667, 0.8333, 0.5109], ["N", 0.5, 0.0, 0.5109], ["N", 0.6667, 0.3333, 0.5109], ["N", 0.8333, 0.6667, 0.5109], ["N", 0.8333, 0.1667, 0.5109], ["Ga", 0.0, 0.5, 0.4706], ["Ga", 0.1667, 0.8333, 0.4706], ["Ga", 0.0, 0.0, 0.4706], ["Ga", 0.1667, 0.3333, 0.4706], ["Ga", 0.3333, 0.6667, 0.4706], ["Ga", 0.3333, 0.1667, 0.4706], ["Ga", 0.5, 0.5, 0.4706], ["Ga", 0.6667, 0.8333, 0.4706], ["Ga", 0.5, 0.0, 0.4706], ["Ga", 0.6667, 0.3333, 0.4706], ["Ga", 0.8333, 0.6667, 0.4706], ["Ga", 0.8333, 0.1667, 0.4706], ["N", 0.1667, 0.6667, 0.4575], ["N", 0.3333, 1.0, 0.4575], ["N", 0.1667, 0.1667, 0.4575], ["N", 0.3333, 0.5, 0.4575], ["N", 0.5, 0.8333, 0.4575], ["N", 0.5, 0.3333, 0.4575], ["N", 0.6667, 0.6667, 0.4575], ["N", 0.8333, 1.0, 0.4575], ["N", 0.6667, 0.1667, 0.4575], ["N", 0.8333, 0.5, 0.4575], ["N", 0.0, 0.8333, 0.4575], ["N", 1.0, 0.3333, 0.4575], ["Ga", 0.1667, 0.6667, 0.4172], ["Ga", 0.3333, 1.0, 0.4172], ["Ga", 0.1667, 0.1667, 0.4172], ["Ga", 0.3333, 0.5, 0.4172], ["Ga", 0.5, 0.8333, 0.4172], ["Ga", 0.5, 0.3333, 0.4172], ["Ga", 0.6667, 0.6667, 0.4172], ["Ga", 0.8333, 1.0, 0.4172], ["Ga", 0.6667, 0.1667, 0.4172], ["Ga", 0.8333, 0.5, 0.4172], ["Ga", 0.0, 0.8333, 0.4172], ["Ga", 1.0, 0.3333, 0.4172], ["N", 0.0, 0.5, 0.404], ["N", 0.1667, 0.8333, 0.404], ["N", 0.0, 0.0, 0.404], ["N", 0.1667, 0.3333, 0.404], ["N", 0.3333, 0.6667, 0.404], ["N", 0.3333, 0.1667, 0.404], ["N", 0.5, 0.5, 0.404], ["N", 0.6667, 0.8333, 0.404], ["N", 0.5, 0.0, 0.404], ["N", 0.6667, 0.3333, 0.404], ["N", 0.8333, 0.6667, 0.404], ["N", 0.8333, 0.1667, 0.404], ["Ga", 0.0, 0.5, 0.3637], ["Ga", 0.1667, 0.8333, 0.3637], ["Ga", 0.0, 0.0, 0.3637], ["Ga", 0.1667, 0.3333, 0.3637], ["Ga", 0.3333, 0.6667, 0.3637], ["Ga", 0.3333, 0.1667, 0.3637], ["Ga", 0.5, 0.5, 0.3637], ["Ga", 0.6667, 0.8333, 0.3637], ["Ga", 0.5, 0.0, 0.3637], ["Ga", 0.6667, 0.3333, 0.3637], ["Ga", 0.8333, 0.6667, 0.3637], ["Ga", 0.8333, 0.1667, 0.3637], ["N", 0.1667, 0.6667, 0.3505], ["N", 0.3333, 1.0, 0.3505], ["N", 0.1667, 0.1667, 0.3505], ["N", 0.3333, 0.5, 0.3505], ["N", 0.5, 0.8333, 0.3505], ["N", 0.5, 0.3333, 0.3505], ["N", 0.6667, 0.6667, 0.3505], ["N", 0.8333, 1.0, 0.3505], ["N", 0.6667, 0.1667, 0.3505], ["N", 0.8333, 0.5, 0.3505], ["N", 0.0, 0.8333, 0.3505], ["N", 1.0, 0.3333, 0.3505], ["H", 0.3333, 1.0, 0.3295], ["H", 0.1667, 0.1667, 0.3295], ["H", 0.3333, 0.5, 0.3295], ["H", 0.5, 0.8333, 0.3295], ["H", 0.6667, 0.6667, 0.3295], ["H", 0.6667, 0.1667, 0.3295], ["H", 0.8333, 0.5, 0.3295], ["H", 0.0, 0.8333, 0.3295], ["H", 1.0, 0.3333, 0.3295], ["Ga", 0.994, 0.4935, 0.0014], ["Ga", 0.1635, 0.8295, 0.0068], ["Ga", 0.9936, 0.9965, 0.9984], ["Ga", 0.1632, 0.3333, 0.999], ["Ga", 0.3301, 0.6617, 0.9979], ["Ga", 0.3314, 0.1651, 0.9995], ["Ga", 0.4994, 0.4955, 1.0], ["Ga", 0.6589, 0.8253, 0.9978], ["Ga", 0.5007, 0.9989, 0.0024], ["Ga", 0.6654, 0.3286, 0.0022], ["Ga", 0.83, 0.6601, 0.0008], ["Ga", 0.8284, 0.1618, 0.0017], ["N", 0.1644, 0.6629, 0.0136], ["N", 0.3304, 0.9978, 0.0134], ["N", 0.1626, 0.1647, 0.0115], ["N", 0.3328, 0.4979, 0.0124], ["N", 0.4929, 0.8273, 0.0127], ["N", 0.4969, 0.3275, 0.0137], ["N", 0.6645, 0.6624, 0.013], ["N", 0.8256, 0.9917, 0.0126], ["N", 0.6648, 0.1633, 0.0161], ["N", 0.8312, 0.4956, 0.0145], ["N", 0.9969, 0.8312, 0.0131], ["N", 0.9967, 0.3276, 0.014], ["Ga", 0.1671, 0.6648, 0.0541], ["Ga", 0.3347, 0.0016, 0.0542], ["Ga", 0.1659, 0.1668, 0.0525], ["Ga", 0.3334, 0.4998, 0.0528], ["Ga", 0.4992, 0.8318, 0.053], ["Ga", 0.4997, 0.3328, 0.0536], ["Ga", 0.6659, 0.6663, 0.0531], ["Ga", 0.8316, 0.9983, 0.0529], ["Ga", 0.6672, 0.1668, 0.0548], ["Ga", 0.8332, 0.4993, 0.0541], ["Ga", 0.998, 0.8334, 0.054], ["Ga", 0.9997, 0.3321, 0.0537], ["N", 0.0, 0.5, 0.0666], ["N", 0.1667, 0.8333, 0.0666], ["N", 0.0, 0.0, 0.0666], ["N", 0.1667, 0.3333, 0.0666], ["N", 0.3333, 0.6667, 0.0666], ["N", 0.3333, 0.1667, 0.0666], ["N", 0.5, 0.5, 0.0666], ["N", 0.6667, 0.8333, 0.0666], ["N", 0.5, 0.0, 0.0666], ["N", 0.6667, 0.3333, 0.0666], ["N", 0.8333, 0.6667, 0.0666], ["N", 0.8333, 0.1667, 0.0666], ["Ga", 0.0, 0.5, 0.1069], ["Ga", 0.1667, 0.8333, 0.1069], ["Ga", 0.0, 0.0, 0.1069], ["Ga", 0.1667, 0.3333, 0.1069], ["Ga", 0.3333, 0.6667, 0.1069], ["Ga", 0.3333, 0.1667, 0.1069], ["Ga", 0.5, 0.5, 0.1069], ["Ga", 0.6667, 0.8333, 0.1069], ["Ga", 0.5, 0.0, 0.1069], ["Ga", 0.6667, 0.3333, 0.1069], ["Ga", 0.8333, 0.6667, 0.1069], ["Ga", 0.8333, 0.1667, 0.1069], ["N", 0.1667, 0.6667, 0.1201], ["N", 0.3333, 1.0, 0.1201], ["N", 0.1667, 0.1667, 0.1201], ["N", 0.3333, 0.5, 0.1201], ["N", 0.5, 0.8333, 0.1201], ["N", 0.5, 0.3333, 0.1201], ["N", 0.6667, 0.6667, 0.1201], ["N", 0.8333, 1.0, 0.1201], ["N", 0.6667, 0.1667, 0.1201], ["N", 0.8333, 0.5, 0.1201], ["N", 0.0, 0.8333, 0.1201], ["N", 1.0, 0.3333, 0.1201], ["Ga", 0.1667, 0.6667, 0.1604], ["Ga", 0.3333, 1.0, 0.1604], ["Ga", 0.1667, 0.1667, 0.1604], ["Ga", 0.3333, 0.5, 0.1604], ["Ga", 0.5, 0.8333, 0.1604], ["Ga", 0.5, 0.3333, 0.1604], ["Ga", 0.6667, 0.6667, 0.1604], ["Ga", 0.8333, 1.0, 0.1604], ["Ga", 0.6667, 0.1667, 0.1604], ["Ga", 0.8333, 0.5, 0.1604], ["Ga", 0.0, 0.8333, 0.1604], ["Ga", 1.0, 0.3333, 0.1604], ["N", 0.0, 0.5, 0.1736], ["N", 0.1667, 0.8333, 0.1736], ["N", 0.0, 0.0, 0.1736], ["N", 0.1667, 0.3333, 0.1736], ["N", 0.3333, 0.6667, 0.1736], ["N", 0.3333, 0.1667, 0.1736], ["N", 0.5, 0.5, 0.1736], ["N", 0.6667, 0.8333, 0.1736], ["N", 0.5, 0.0, 0.1736], ["N", 0.6667, 0.3333, 0.1736], ["N", 0.8333, 0.6667, 0.1736], ["N", 0.8333, 0.1667, 0.1736], ["Ga", 0.0, 0.5, 0.2139], ["Ga", 0.1667, 0.8333, 0.2139], ["Ga", 0.0, 0.0, 0.2139], ["Ga", 0.1667, 0.3333, 0.2139], ["Ga", 0.3333, 0.6667, 0.2139], ["Ga", 0.3333, 0.1667, 0.2139], ["Ga", 0.5, 0.5, 0.2139], ["Ga", 0.6667, 0.8333, 0.2139], ["Ga", 0.5, 0.0, 0.2139], ["Ga", 0.6667, 0.3333, 0.2139], ["Ga", 0.8333, 0.6667, 0.2139], ["Ga", 0.8333, 0.1667, 0.2139], ["N", 0.1667, 0.6667, 0.227], ["N", 0.3333, 1.0, 0.227], ["N", 0.1667, 0.1667, 0.227], ["N", 0.3333, 0.5, 0.227], ["N", 0.5, 0.8333, 0.227], ["N", 0.5, 0.3333, 0.227], ["N", 0.6667, 0.6667, 0.227], ["N", 0.8333, 1.0, 0.227], ["N", 0.6667, 0.1667, 0.227], ["N", 0.8333, 0.5, 0.227], ["N", 0.0, 0.8333, 0.227], ["N", 1.0, 0.3333, 0.227], ["H", 0.3333, 1.0, 0.248], ["H", 0.1667, 0.1667, 0.248], ["H", 0.3333, 0.5, 0.248], ["H", 0.5, 0.8333, 0.248], ["H", 0.6667, 0.6667, 0.248], ["H", 0.6667, 0.1667, 0.248], ["H", 0.8333, 0.5, 0.248], ["H", 0.0, 0.8333, 0.248], ["H", 1.0, 0.3333, 0.248], ["Ti", 0.456, 0.9135, 0.6825], ["O", 0.1928, 0.284, 0.8151], ["Ti", 0.5831, 0.7527, 0.9257], ["O", 0.6652, 0.1641, 0.8337], ["O", 0.5765, 0.4464, 0.7031], ["O", 0.857, 0.4829, 0.6567], ["Ti", 0.9935, 0.6861, 0.7409], ["Ti", 0.9536, 0.427, 0.8937], ["O", 0.5479, 0.4863, 0.7631], ["O", 0.5285, 0.0385, 0.9657], ["O", 0.7927, 0.1545, 0.9642], ["O", 0.0026, 0.3414, 0.7636], ["O", 0.8938, 0.5188, 0.9126], ["O", 0.9331, 0.2411, 0.8996], ["O", 0.5413, 0.1594, 0.8765], ["P", 0.3062, 0.1344, 0.9309], ["O", 0.7007, 0.556, 0.8046], ["O", 0.3924, 0.2941, 0.9213], ["Ti", 0.5573, 0.1276, 0.7778], ["O", 0.3679, 0.049, 0.9189], ["O", 0.2754, 0.6272, 0.961], ["Ti", 0.0222, 0.9821, 0.6827], ["O", 0.703, 0.0804, 0.7837], ["O", 0.6755, 0.3015, 0.9651], ["O", 0.6568, 0.1631, 0.9234], ["O", 0.0031, 0.7974, 0.9236], ["O", 0.3343, 0.2082, 0.6174], ["P", 0.6553, 0.1814, 0.7161], ["O", 0.1416, 0.2907, 0.6151], ["Ti", 0.8313, 0.634, 0.9289], ["O", 0.0728, 0.8669, 0.6622], ["P", 0.6507, 0.2632, 0.8563], ["O", 0.9272, 0.3433, 0.8219], ["O", 0.8464, 0.6346, 0.6165], ["O", 0.1814, 0.8772, 0.6161], ["Ti", 0.8701, 0.1566, 0.7596], ["O", 0.5429, 0.1384, 0.7385], ["O", 0.6648, 0.9159, 0.8364], ["Ti", 0.7791, 0.1007, 0.8216], ["O", 0.6387, 0.4838, 0.9223], ["O", 0.6854, 0.3725, 0.6162], ["O", 0.9646, 0.0743, 0.7478], ["P", 0.8698, 0.641, 0.8019], ["O", 0.1366, 0.5441, 0.8112], ["O", 0.6708, 0.5215, 0.6554], ["O", 0.6333, 0.8154, 0.6139], ["O", 0.3095, 0.7699, 0.7029], ["O", 0.7366, 0.3376, 0.7093], ["O", 0.9248, 0.0132, 0.8943], ["O", 0.0484, 0.5124, 0.6142], ["O", 0.1217, 0.487, 0.9197], ["P", 0.1815, 0.5898, 0.632], ["O", 0.4086, 0.0272, 0.7919], ["O", 0.5733, 0.0096, 0.6143], ["O", 0.9023, 0.5948, 0.7741], ["O", 0.8722, 0.6305, 0.7116], ["Ti", 0.7562, 0.4895, 0.6889], ["O", 0.1498, 0.6938, 0.6509], ["P", 0.292, 0.3048, 0.7917], ["O", 0.0053, 0.8508, 0.7509], ["Ti", 0.0733, 0.3496, 0.7972], ["Ti", 0.3148, 0.3464, 0.6323], ["O", 0.2024, 0.8019, 0.7462], ["O", 0.617, 0.3627, 0.8435], ["O", 0.4415, 0.3561, 0.8051], ["O", 0.598, 0.7093, 0.7386], ["O", 0.3135, 0.1309, 0.9623], ["Ti", 0.5065, 0.017, 0.9025], ["O", 0.8301, 0.626, 0.9648], ["O", 0.9387, 0.1554, 0.7979], ["O", 0.9609, 0.9995, 0.6133], ["O", 0.4814, 0.4339, 0.9641], ["O", 0.3707, 0.3709, 0.6705], ["O", 0.161, 0.0838, 0.9207], ["O", 0.214, 0.5039, 0.6506], ["O", 0.7103, 0.027, 0.8836], ["O", 0.5953, 0.7663, 0.963], ["O", 0.0831, 0.582, 0.7253], ["O", 0.5183, 0.8759, 0.921], ["O", 0.7663, 0.7755, 0.9238], ["P", 0.4648, 0.4756, 0.6915], ["O", 0.0141, 0.4892, 0.9643], ["P", 0.0112, 0.4996, 0.8304], ["O", 0.4725, 0.8966, 0.8692], ["O", 0.8699, 0.2081, 0.6119], ["P", 0.1425, 0.492, 0.9505], ["P", 0.2341, 0.7011, 0.7299], ["O", 0.9227, 0.7868, 0.8085], ["Ti", 0.1035, 0.0358, 0.7475], ["O", 0.6319, 0.3265, 0.7831], ["P", 0.1843, 0.8495, 0.6466], ["P", 0.6233, 0.9251, 0.6315], ["Ti", 0.9526, 0.1332, 0.6313], ["P", 0.4961, 0.4465, 0.9327], ["O", 0.9634, 0.9753, 0.9619], ["O", 0.7671, 0.1495, 0.7276], ["O", 0.3703, 0.4595, 0.7173], ["O", 0.3252, 0.9427, 0.6605], ["Ti", 0.6574, 0.7891, 0.7043], ["O", 0.5776, 0.1057, 0.6896], ["O", 0.2924, 0.4281, 0.7759], ["O", 0.5074, 0.8454, 0.6536], ["O", 0.9188, 0.5681, 0.8247], ["O", 0.2487, 0.1788, 0.7731], ["O", 0.1462, 0.0516, 0.7121], ["O", 0.1541, 0.3651, 0.9616], ["P", 0.6648, 0.1647, 0.9545], ["Ti", 0.4318, 0.5649, 0.7479], ["O", 0.3231, 0.6536, 0.7463], ["O", 0.7582, 0.0111, 0.6476], ["P", 0.7656, 0.5028, 0.6344], ["O", 0.0526, 0.5252, 0.8605], ["O", 0.04, 0.1291, 0.6656], ["Ti", 0.9657, 0.9349, 0.9263], ["O", 0.3062, 0.6906, 0.6135], ["O", 0.6001, 0.7639, 0.8804], ["O", 0.8438, 0.88, 0.6958], ["O", 0.9085, 0.1353, 0.8519], ["O", 0.4455, 0.4898, 0.6143], ["P", 0.8789, 0.1098, 0.8825], ["O", 0.7935, 0.3317, 0.8717], ["P", 0.5844, 0.4299, 0.7879], ["O", 0.5821, 0.8934, 0.7056], ["O", 0.4552, 0.5523, 0.9226], ["O", 0.5345, 0.631, 0.6832], ["P", 0.6027, 0.8841, 0.8658]]}, "structure_after_r2scan": {"lattice_angstrom": [[9.567, 5.524, 0.0], [-9.567, 5.524, 0.0], [0.0, 0.0, 48.579]], "sites_fractional": [["Ga", 0.0091, 0.5026, 0.577], ["Ga", 0.1722, 0.839, 0.5782], ["Ga", 0.9987, 0.0009, 0.5764], ["Ga", 0.1635, 0.3293, 0.5771], ["Ga", 0.3332, 0.6687, 0.5763], ["Ga", 0.3361, 0.1714, 0.5799], ["Ga", 0.4972, 0.5005, 0.5777], ["Ga", 0.668, 0.8325, 0.576], ["Ga", 0.5106, 0.0012, 0.5783], ["Ga", 0.6718, 0.3396, 0.5779], ["Ga", 0.8386, 0.6649, 0.5781], ["Ga", 0.8367, 0.1722, 0.5758], ["N", 0.1689, 0.6739, 0.5636], ["N", 0.3423, 0.0057, 0.5665], ["N", 0.1689, 0.1647, 0.5639], ["N", 0.3301, 0.5, 0.564], ["N", 0.5009, 0.8328, 0.5636], ["N", 0.5034, 0.3362, 0.565], ["N", 0.6702, 0.6648, 0.5653], ["N", 0.8313, 0.0009, 0.5632], ["N", 0.6686, 0.1723, 0.5645], ["N", 0.8406, 0.5011, 0.5643], ["N", 0.0023, 0.834, 0.5652], ["N", 0.0049, 0.3374, 0.5627], ["Ga", 0.1666, 0.6677, 0.524], ["Ga", 0.3351, 0.0015, 0.5253], ["Ga", 0.1675, 0.1667, 0.5242], ["Ga", 0.3324, 0.4997, 0.5242], ["Ga", 0.4998, 0.8335, 0.5239], ["Ga", 0.5001, 0.3333, 0.5248], ["Ga", 0.6671, 0.6659, 0.5246], ["Ga", 0.8331, 0.0003, 0.5237], ["Ga", 0.6667, 0.1677, 0.5243], ["Ga", 0.8344, 0.4998, 0.5243], ["Ga", 0.0004, 0.8332, 0.5246], ["Ga", 0.0012, 0.3343, 0.5235], ["N", 0.0, 0.5, 0.5109], ["N", 0.1667, 0.8333, 0.5109], ["N", 0.0, 0.0, 0.5109], ["N", 0.1667, 0.3333, 0.5109], ["N", 0.3333, 0.6667, 0.5109], ["N", 0.3333, 0.1667, 0.5109], ["N", 0.5, 0.5, 0.5109], ["N", 0.6667, 0.8333, 0.5109], ["N", 0.5, 0.0, 0.5109], ["N", 0.6667, 0.3333, 0.5109], ["N", 0.8333, 0.6667, 0.5109], ["N", 0.8333, 0.1667, 0.5109], ["Ga", 0.0, 0.5, 0.4706], ["Ga", 0.1667, 0.8333, 0.4706], ["Ga", 0.0, 0.0, 0.4706], ["Ga", 0.1667, 0.3333, 0.4706], ["Ga", 0.3333, 0.6667, 0.4706], ["Ga", 0.3333, 0.1667, 0.4706], ["Ga", 0.5, 0.5, 0.4706], ["Ga", 0.6667, 0.8333, 0.4706], ["Ga", 0.5, 0.0, 0.4706], ["Ga", 0.6667, 0.3333, 0.4706], ["Ga", 0.8333, 0.6667, 0.4706], ["Ga", 0.8333, 0.1667, 0.4706], ["N", 0.1667, 0.6667, 0.4575], ["N", 0.3333, 1.0, 0.4575], ["N", 0.1667, 0.1667, 0.4575], ["N", 0.3333, 0.5, 0.4575], ["N", 0.5, 0.8333, 0.4575], ["N", 0.5, 0.3333, 0.4575], ["N", 0.6667, 0.6667, 0.4575], ["N", 0.8333, 1.0, 0.4575], ["N", 0.6667, 0.1667, 0.4575], ["N", 0.8333, 0.5, 0.4575], ["N", 0.0, 0.8333, 0.4575], ["N", 1.0, 0.3333, 0.4575], ["Ga", 0.1667, 0.6667, 0.4172], ["Ga", 0.3333, 1.0, 0.4172], ["Ga", 0.1667, 0.1667, 0.4172], ["Ga", 0.3333, 0.5, 0.4172], ["Ga", 0.5, 0.8333, 0.4172], ["Ga", 0.5, 0.3333, 0.4172], ["Ga", 0.6667, 0.6667, 0.4172], ["Ga", 0.8333, 1.0, 0.4172], ["Ga", 0.6667, 0.1667, 0.4172], ["Ga", 0.8333, 0.5, 0.4172], ["Ga", 0.0, 0.8333, 0.4172], ["Ga", 1.0, 0.3333, 0.4172], ["N", 0.0, 0.5, 0.404], ["N", 0.1667, 0.8333, 0.404], ["N", 0.0, 0.0, 0.404], ["N", 0.1667, 0.3333, 0.404], ["N", 0.3333, 0.6667, 0.404], ["N", 0.3333, 0.1667, 0.404], ["N", 0.5, 0.5, 0.404], ["N", 0.6667, 0.8333, 0.404], ["N", 0.5, 0.0, 0.404], ["N", 0.6667, 0.3333, 0.404], ["N", 0.8333, 0.6667, 0.404], ["N", 0.8333, 0.1667, 0.404], ["Ga", 0.0, 0.5, 0.3637], ["Ga", 0.1667, 0.8333, 0.3637], ["Ga", 0.0, 0.0, 0.3637], ["Ga", 0.1667, 0.3333, 0.3637], ["Ga", 0.3333, 0.6667, 0.3637], ["Ga", 0.3333, 0.1667, 0.3637], ["Ga", 0.5, 0.5, 0.3637], ["Ga", 0.6667, 0.8333, 0.3637], ["Ga", 0.5, 0.0, 0.3637], ["Ga", 0.6667, 0.3333, 0.3637], ["Ga", 0.8333, 0.6667, 0.3637], ["Ga", 0.8333, 0.1667, 0.3637], ["N", 0.1667, 0.6667, 0.3505], ["N", 0.3333, 1.0, 0.3505], ["N", 0.1667, 0.1667, 0.3505], ["N", 0.3333, 0.5, 0.3505], ["N", 0.5, 0.8333, 0.3505], ["N", 0.5, 0.3333, 0.3505], ["N", 0.6667, 0.6667, 0.3505], ["N", 0.8333, 1.0, 0.3505], ["N", 0.6667, 0.1667, 0.3505], ["N", 0.8333, 0.5, 0.3505], ["N", 0.0, 0.8333, 0.3505], ["N", 1.0, 0.3333, 0.3505], ["H", 0.3333, 1.0, 0.3295], ["H", 0.1667, 0.1667, 0.3295], ["H", 0.3333, 0.5, 0.3295], ["H", 0.5, 0.8333, 0.3295], ["H", 0.6667, 0.6667, 0.3295], ["H", 0.6667, 0.1667, 0.3295], ["H", 0.8333, 0.5, 0.3295], ["H", 0.0, 0.8333, 0.3295], ["H", 1.0, 0.3333, 0.3295], ["Ga", 0.9946, 0.496, 0.0009], ["Ga", 0.1639, 0.8316, 0.0063], ["Ga", 0.9944, 0.9993, 0.9981], ["Ga", 0.1637, 0.3358, 0.9984], ["Ga", 0.3304, 0.6642, 0.9979], ["Ga", 0.3311, 0.1675, 0.9995], ["Ga", 0.4996, 0.4977, 1.0], ["Ga", 0.6598, 0.8276, 0.9977], ["Ga", 0.5015, 0.0016, 0.002], ["Ga", 0.6656, 0.3312, 0.0021], ["Ga", 0.8309, 0.6632, 0.0004], ["Ga", 0.829, 0.164, 0.0013], ["N", 0.1647, 0.665, 0.0136], ["N", 0.3312, 0.0003, 0.0131], ["N", 0.1632, 0.1676, 0.0115], ["N", 0.3332, 0.5, 0.0123], ["N", 0.4937, 0.8298, 0.0125], ["N", 0.4972, 0.3298, 0.0136], ["N", 0.665, 0.6645, 0.0128], ["N", 0.8264, 0.9944, 0.0125], ["N", 0.6656, 0.1658, 0.0159], ["N", 0.832, 0.4983, 0.0142], ["N", 0.9977, 0.8342, 0.013], ["N", 0.9973, 0.3301, 0.0137], ["Ga", 0.167, 0.6651, 0.054], ["Ga", 0.3347, 0.0018, 0.054], ["Ga", 0.1658, 0.1673, 0.0524], ["Ga", 0.3333, 0.4999, 0.0527], ["Ga", 0.4993, 0.8321, 0.0528], ["Ga", 0.4997, 0.3331, 0.0535], ["Ga", 0.6661, 0.6666, 0.053], ["Ga", 0.8317, 0.9987, 0.0528], ["Ga", 0.6673, 0.167, 0.0547], ["Ga", 0.8333, 0.4997, 0.0539], ["Ga", 0.998, 0.8338, 0.0538], ["Ga", 0.9998, 0.3324, 0.0534], ["N", 0.0, 0.5, 0.0666], ["N", 0.1667, 0.8333, 0.0666], ["N", 0.0, 0.0, 0.0666], ["N", 0.1667, 0.3333, 0.0666], ["N", 0.3333, 0.6667, 0.0666], ["N", 0.3333, 0.1667, 0.0666], ["N", 0.5, 0.5, 0.0666], ["N", 0.6667, 0.8333, 0.0666], ["N", 0.5, 0.0, 0.0666], ["N", 0.6667, 0.3333, 0.0666], ["N", 0.8333, 0.6667, 0.0666], ["N", 0.8333, 0.1667, 0.0666], ["Ga", 0.0, 0.5, 0.1069], ["Ga", 0.1667, 0.8333, 0.1069], ["Ga", 0.0, 0.0, 0.1069], ["Ga", 0.1667, 0.3333, 0.1069], ["Ga", 0.3333, 0.6667, 0.1069], ["Ga", 0.3333, 0.1667, 0.1069], ["Ga", 0.5, 0.5, 0.1069], ["Ga", 0.6667, 0.8333, 0.1069], ["Ga", 0.5, 0.0, 0.1069], ["Ga", 0.6667, 0.3333, 0.1069], ["Ga", 0.8333, 0.6667, 0.1069], ["Ga", 0.8333, 0.1667, 0.1069], ["N", 0.1667, 0.6667, 0.1201], ["N", 0.3333, 1.0, 0.1201], ["N", 0.1667, 0.1667, 0.1201], ["N", 0.3333, 0.5, 0.1201], ["N", 0.5, 0.8333, 0.1201], ["N", 0.5, 0.3333, 0.1201], ["N", 0.6667, 0.6667, 0.1201], ["N", 0.8333, 1.0, 0.1201], ["N", 0.6667, 0.1667, 0.1201], ["N", 0.8333, 0.5, 0.1201], ["N", 0.0, 0.8333, 0.1201], ["N", 1.0, 0.3333, 0.1201], ["Ga", 0.1667, 0.6667, 0.1604], ["Ga", 0.3333, 1.0, 0.1604], ["Ga", 0.1667, 0.1667, 0.1604], ["Ga", 0.3333, 0.5, 0.1604], ["Ga", 0.5, 0.8333, 0.1604], ["Ga", 0.5, 0.3333, 0.1604], ["Ga", 0.6667, 0.6667, 0.1604], ["Ga", 0.8333, 1.0, 0.1604], ["Ga", 0.6667, 0.1667, 0.1604], ["Ga", 0.8333, 0.5, 0.1604], ["Ga", 0.0, 0.8333, 0.1604], ["Ga", 1.0, 0.3333, 0.1604], ["N", 0.0, 0.5, 0.1736], ["N", 0.1667, 0.8333, 0.1736], ["N", 0.0, 0.0, 0.1736], ["N", 0.1667, 0.3333, 0.1736], ["N", 0.3333, 0.6667, 0.1736], ["N", 0.3333, 0.1667, 0.1736], ["N", 0.5, 0.5, 0.1736], ["N", 0.6667, 0.8333, 0.1736], ["N", 0.5, 0.0, 0.1736], ["N", 0.6667, 0.3333, 0.1736], ["N", 0.8333, 0.6667, 0.1736], ["N", 0.8333, 0.1667, 0.1736], ["Ga", 0.0, 0.5, 0.2139], ["Ga", 0.1667, 0.8333, 0.2139], ["Ga", 0.0, 0.0, 0.2139], ["Ga", 0.1667, 0.3333, 0.2139], ["Ga", 0.3333, 0.6667, 0.2139], ["Ga", 0.3333, 0.1667, 0.2139], ["Ga", 0.5, 0.5, 0.2139], ["Ga", 0.6667, 0.8333, 0.2139], ["Ga", 0.5, 0.0, 0.2139], ["Ga", 0.6667, 0.3333, 0.2139], ["Ga", 0.8333, 0.6667, 0.2139], ["Ga", 0.8333, 0.1667, 0.2139], ["N", 0.1667, 0.6667, 0.227], ["N", 0.3333, 1.0, 0.227], ["N", 0.1667, 0.1667, 0.227], ["N", 0.3333, 0.5, 0.227], ["N", 0.5, 0.8333, 0.227], ["N", 0.5, 0.3333, 0.227], ["N", 0.6667, 0.6667, 0.227], ["N", 0.8333, 1.0, 0.227], ["N", 0.6667, 0.1667, 0.227], ["N", 0.8333, 0.5, 0.227], ["N", 0.0, 0.8333, 0.227], ["N", 1.0, 0.3333, 0.227], ["H", 0.3333, 1.0, 0.248], ["H", 0.1667, 0.1667, 0.248], ["H", 0.3333, 0.5, 0.248], ["H", 0.5, 0.8333, 0.248], ["H", 0.6667, 0.6667, 0.248], ["H", 0.6667, 0.1667, 0.248], ["H", 0.8333, 0.5, 0.248], ["H", 0.0, 0.8333, 0.248], ["H", 1.0, 0.3333, 0.248], ["Ti", 0.4673, 0.9137, 0.6824], ["O", 0.1965, 0.2958, 0.8141], ["Ti", 0.587, 0.763, 0.9254], ["O", 0.666, 0.1744, 0.8347], ["O", 0.5923, 0.4509, 0.7025], ["O", 0.8677, 0.4853, 0.6557], ["Ti", 0.0065, 0.6869, 0.7408], ["Ti", 0.9589, 0.4392, 0.8936], ["O", 0.5559, 0.4837, 0.7625], ["O", 0.5298, 0.0451, 0.9654], ["O", 0.7943, 0.1603, 0.9639], ["O", 0.012, 0.3421, 0.763], ["O", 0.9038, 0.5371, 0.9119], ["O", 0.9351, 0.2522, 0.9005], ["O", 0.5434, 0.1707, 0.8774], ["P", 0.3086, 0.1465, 0.9307], ["O", 0.7067, 0.5601, 0.8043], ["O", 0.4023, 0.3055, 0.9208], ["Ti", 0.5588, 0.1302, 0.7762], ["O", 0.3662, 0.0567, 0.919], ["O", 0.2796, 0.6329, 0.9608], ["Ti", 0.0355, 0.988, 0.683], ["O", 0.7026, 0.0832, 0.7844], ["O", 0.6778, 0.3086, 0.9649], ["O", 0.6594, 0.1714, 0.9233], ["O", 0.0098, 0.8142, 0.922], ["O", 0.3368, 0.2068, 0.617], ["P", 0.6642, 0.1856, 0.7157], ["O", 0.1477, 0.2924, 0.6147], ["Ti", 0.8391, 0.6504, 0.9282], ["O", 0.0881, 0.8722, 0.6631], ["P", 0.6531, 0.2745, 0.8572], ["O", 0.9235, 0.3583, 0.8204], ["O", 0.8574, 0.6382, 0.6159], ["O", 0.1871, 0.8768, 0.6161], ["Ti", 0.8746, 0.1566, 0.7609], ["O", 0.5493, 0.1526, 0.737], ["O", 0.6668, 0.9255, 0.837], ["Ti", 0.7764, 0.1096, 0.8219], ["O", 0.6464, 0.498, 0.9218], ["O", 0.692, 0.3775, 0.6159], ["O", 0.9583, 0.0642, 0.7493], ["P", 0.8752, 0.6508, 0.8007], ["O", 0.1394, 0.5535, 0.8107], ["O", 0.6848, 0.5295, 0.6551], ["O", 0.6443, 0.8169, 0.6137], ["O", 0.3164, 0.771, 0.7019], ["O", 0.7523, 0.3399, 0.7077], ["O", 0.9289, 0.0258, 0.8932], ["O", 0.057, 0.5138, 0.614], ["O", 0.1274, 0.4972, 0.9195], ["P", 0.189, 0.5903, 0.632], ["O", 0.4059, 0.0302, 0.7889], ["O", 0.5812, 0.0077, 0.6142], ["O", 0.9083, 0.5975, 0.7739], ["O", 0.8898, 0.6357, 0.7107], ["Ti", 0.7724, 0.4943, 0.6882], ["O", 0.1587, 0.6955, 0.6507], ["P", 0.2977, 0.3149, 0.7911], ["O", 0.0194, 0.853, 0.7496], ["Ti", 0.0745, 0.3586, 0.7974], ["Ti", 0.3197, 0.3449, 0.6323], ["O", 0.2166, 0.8058, 0.7457], ["O", 0.6199, 0.3737, 0.8442], ["O", 0.4455, 0.3638, 0.8052], ["O", 0.6152, 0.7082, 0.7373], ["O", 0.3151, 0.1437, 0.9621], ["Ti", 0.5065, 0.0264, 0.9028], ["O", 0.8406, 0.6422, 0.964], ["O", 0.9394, 0.1646, 0.7989], ["O", 0.9685, 0.0028, 0.6132], ["O", 0.4893, 0.446, 0.9637], ["O", 0.3862, 0.3724, 0.67], ["O", 0.1656, 0.1014, 0.9199], ["O", 0.2201, 0.5035, 0.6506], ["O", 0.7136, 0.0387, 0.884], ["O", 0.6029, 0.7771, 0.9625], ["O", 0.0972, 0.5832, 0.7258], ["O", 0.5207, 0.8855, 0.9209], ["O", 0.7724, 0.7892, 0.9229], ["P", 0.4794, 0.4783, 0.6909], ["O", 0.0169, 0.4961, 0.9638], ["P", 0.0144, 0.512, 0.8299], ["O", 0.4755, 0.9091, 0.8692], ["O", 0.8753, 0.2076, 0.6118], ["P", 0.1458, 0.4986, 0.9503], ["P", 0.2478, 0.7048, 0.7296], ["O", 0.9223, 0.7974, 0.8051], ["Ti", 0.1076, 0.0385, 0.7483], ["O", 0.6344, 0.3259, 0.7845], ["P", 0.1956, 0.8519, 0.6465], ["P", 0.6325, 0.925, 0.6315], ["Ti", 0.9604, 0.1357, 0.6313], ["P", 0.5034, 0.4583, 0.9324], ["O", 0.9679, 0.9859, 0.9615], ["O", 0.7695, 0.1495, 0.7289], ["O", 0.3841, 0.4626, 0.7165], ["O", 0.3394, 0.9452, 0.6592], ["Ti", 0.6699, 0.7909, 0.7034], ["O", 0.5886, 0.1066, 0.6893], ["O", 0.3044, 0.4386, 0.7748], ["O", 0.5164, 0.8432, 0.6535], ["O", 0.9318, 0.5915, 0.8249], ["O", 0.2521, 0.1868, 0.773], ["O", 0.1539, 0.0655, 0.7132], ["O", 0.1559, 0.3705, 0.9611], ["P", 0.6665, 0.1713, 0.9544], ["Ti", 0.4464, 0.5684, 0.7471], ["O", 0.3431, 0.6633, 0.7452], ["O", 0.7665, 0.0114, 0.6477], ["P", 0.7759, 0.5074, 0.6339], ["O", 0.056, 0.5325, 0.8601], ["O", 0.0549, 0.1328, 0.665], ["Ti", 0.9694, 0.949, 0.9256], ["O", 0.3137, 0.6901, 0.6134], ["O", 0.6033, 0.7753, 0.8807], ["O", 0.8564, 0.8833, 0.6948], ["O", 0.9114, 0.1551, 0.8521], ["O", 0.4494, 0.4873, 0.6141], ["P", 0.8823, 0.1238, 0.8826], ["O", 0.7963, 0.3432, 0.8723], ["P", 0.589, 0.4317, 0.7883], ["O", 0.5912, 0.8928, 0.7057], ["O", 0.4602, 0.5622, 0.922], ["O", 0.5465, 0.6333, 0.6823], ["P", 0.6059, 0.8963, 0.8665]]}, "definitions": "The barrier for holes is the channel's valence edge less the insulator's, and that for electrons is the insulator's conduction edge less the channel's. By our own rule, the glass's valence edge passes over one filled level for every 20 anions, which in oxides usually puts it 0.2 to 0.7 eV under the highest, and with nitrogen can put it further. Its conduction edge passes over up to as many empty levels that are spread over fewer than ten atoms.", "run_times": ["r²SCAN and HSE06 on the channel's crystal (4 atoms): 11 s on 16 vCPUs (Intel Xeon).", "melt, quench and vibrations of the glass with PET-MAD, 6 runs (104 atoms): 1,196 to 1,385 s each on 4 vCPUs (Intel Xeon).", "r²SCAN relaxation of the glass in the DFT code, 6 runs (104 atoms): 151 to 1,055 s each on 16 vCPUs (AMD EPYC, Intel Xeon).", "levels of the glass in the DFT code, once with HSE06 and twice with dielectric-dependent PBE0, 6 runs (104 atoms): 420 to 605 s each on 16 vCPUs (AMD EPYC, Intel Xeon).", "melt and quench of the insulator on the channel with PET-MAD, 10 runs (294 atoms): 1,261 to 2,112 s each on 16 vCPUs (AMD EPYC).", "r²SCAN relaxation of the stack in the DFT code, 10 runs (384 atoms): 366 to 934 s each on 16 vCPUs (AMD EPYC, Intel Xeon)."]}